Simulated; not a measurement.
{"formula": "Zr4MnCu3", "space_group": "P4/mmm", "property": "optical response and colour of a metal", "method": {"name": "r²SCAN", "program": "dft", "known_error": "In our tests on 21 metals, its reflectance near 633 nm missed the measured one by 4 percentage points in the median, but by 19 to 28 in copper, TiN and AuAl₂, and in an earlier test by 38 in VN."}, "notes": ["The spectrum is that of independent particles, without local fields or spin–orbit coupling. The free electrons' damping isn't calculated, but taken as 0.1 eV. The transitions between bands are smeared by 0.1 eV, and their lifetimes, which would smooth peaks and dips, are left out.", "A reflectance is a flat surface's at normal incidence, and the colour is that of its mirror reflection in daylight. They and ε are means over polarisations. The film is free-standing and has that mean ε, and the sunlight is AM1.5G. The sphere is far smaller than the wavelength, and a value for a range is a mean over photon energy.", "r²SCAN puts the filled d bands of Cu too high, so any transitions from them begin too low, in a true metal by some tenths of an eV. These are the figures of the magnetic order that is given, and can change much with that order. The plasma energy and colour can be far off if the moments are false.", "The lowest plasmon is taken as the first energy at which ε₁ rises through zero with an ε₂ under 2, or under 5 if that zero is sharp. The strongest peak of energy loss can lie far higher. Over 8 eV ε₁ often grazes zero, so the plasmon can be many eV wide, and another zero could have counted. Its energy hasn't been tested against measurement.", "The remaining notes are on the crystal's structure and ground state.", "r²SCAN can give a metal moments that are too large, or that the real one lacks, and can choose the wrong order."], "values": {"unscreened_plasma_energy_of_free_electrons_eV": 4.06, "least_unscreened_plasma_energy_over_polarisations_eV": 3.15, "polarisation_of_plasmon_and_onset": "across c", "lowest_plasmon_eV": 14.09, "interband_onset_eV": null, "reflectance_percent": {"450 nm": 41, "550 nm": 47, "633 nm": 51, "650 nm": 52}, "permittivity_at_633_nm": {"ε1": -2.1, "ε2": 14}, "interband_ε2": {"0.5 eV": 76, "0.75 eV": 56, "1 eV": 34, "1.25 eV": 22, "1.5 eV": 17, "2 eV": 14, "3 eV": 12, "5 eV": 9.3}, "plasmonic_quality_−ε1/ε2_at_633_nm": 0.15, "colour_CIELAB": {"L*": 74, "a*": 3, "b*": 6, "C*": 7}, "sunlight_absorbed_by_an_opaque_piece_percent": 42, "daylight_through_a_10_nm_film_percent": 34, "width_of_hyperbolic_range_eV": 0.0, "absorption_of_a_small_sphere_in_water_um2_per_um3": {"400 to 700 nm": 19, "700 to 1350 nm": 6.5}, "mean_interband_ε2_from_800_to_2500_nm": 38}, "structure": {"cell": {"a": 3.249, "c": 13.451}, "sites": [["Zr", "2g", 0, 0, 0.1321], ["Zr", "2g", 0, 0, 0.3777], ["Mn", "1c", 0.5, 0.5, 0], ["Cu", "1d", 0.5, 0.5, 0.5], ["Cu", "2h", 0.5, 0.5, 0.2556]], "relaxed_in": "r²SCAN", "starting_structure": "a calculated one from the Alexandria database"}, "ground_state": {"method": "r²SCAN", "program": "dft", "energy_above_hull_meV_per_atom": 60, "magnetic_order": "ferrimagnetic"}, "notes_on_the_results": {"notes": ["The free electrons' plasma energy is 4.06 eV (4.4 across c and 3.2 along c). The plasmon is given for light polarised across c, where the crystal conducts best. That polarisation's ε₁ first rises through zero at 2.33 eV, but with an ε₂ of 12 that is too damped to count as a plasmon. The lowest zero that is sharp, or has little loss, is the plasmon at 14.09 eV.", "For light polarised across c, the ε₂ of the transitions between bands is already over 1 at 0.3 eV, the lowest energy that is looked at, so no onset is given. A clear window, in which it stays under 1 just above the plasmon, is looked for only where the plasmon lies under 5 eV.", "The absorption of a small sphere of it in water has no strong, clear peak between 0.5 and 5 eV, but rises to 52 μm² per μm³ by 5 eV. The sphere's plasmon needs ε₁ near −3.5 and a small ε₂.", "From 4.31 eV to 4.40 eV, ε₁ is negative for one polarisation and positive for another. But to count as hyperbolic it has to be larger in size than ε₂ in both, and no such range is 0.05 eV wide. Within that stretch it comes nearest at 4.39 eV, where ε is −0.10 + 10i across c and 0.14 + 11i along c."]}, "run_times": {"this_property": ["r²SCAN single point with independent-particle optics (8 atoms, 676 k-points, 338-point k-mesh for the optics, 131 bands, k·p interpolation between the k-points, spin-polarised): 3.0 min on 4 vCPUs (AMD EPYC)."]}}